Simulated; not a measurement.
{"formula": "LiPb2OsO6", "space_group": "I4/m", "property": "Mössbauer parameters", "of": {"nucleus": "189Os"}, "method": {"name": "r²SCAN", "program": "dft", "known_error": "These runs use the DFT code's usual PAW data, as the ground state did."}, "notes": ["The parameters are for atoms at rest. Velocities are for the γ ray of 36.2 keV. The coupling is eQVzz, for the ground level's tabulated quadrupole moment Q of +860 mb (Stone, IAEA, INDC(NDS)-0833, 2021).", "The hyperfine field rests on the calculated magnetic order, leaves out its orbital and dipolar parts, which can be as large, and isn't given as a value. It has hardly been tested at this nucleus, and may be several times off.", "The isomer shift is against a source of ¹⁸⁹Ir, from the density at the nucleus by a straight line that is fitted to the measured shifts of 5 sites. So few sites, none of them in an alloy, make the known error itself unsure, and three of them are complex ions, which we calculated in salts of our own choice. We haven't compared this nucleus's calculated couplings with measured ones.", "Spin–orbit coupling is left out, which can move the gradients at and beside Pb and Os. In our tests it moved some heavy elements' by next to nothing, and Bi's in Bi₂Se₃ by over half.", "The gradients are those of the magnetic state, whose order, uneven filling of the orbitals or slight distortion can give a site a gradient or an asymmetry that the structure's symmetry forbids.", "The gradient at Os depends on how its open d shell is filled, which spin–orbit coupling, left out here, can change. In our tests on four salts of Fe with nearly degenerate d orbitals, the splittings were mostly 1.6 to 3 times too large.", "The remaining notes are on the crystal's structure and ground state.", "Without a U, r²SCAN can turn an insulating oxide or halide with moments into a metal.", "The magnetic orders were compared without spin–orbit coupling, which is strong on Os, and can change which is lowest.", "r²SCAN can give a metal moments that are too large, or that the real one lacks, and can choose the wrong order."], "values": {"sites": {"Os": {"isomer_shift_mm_per_s": -1.63, "quadrupole_coupling_mm_per_s": -3.39, "Vzz_1e21_V_per_m2": -4.76, "asymmetry": 0, "Vzz_axis": "along c (towards a neighbouring O)", "contact_hyperfine_field_T": null}}}, "structure": {"cell": {"a": 5.477, "c": 8.259}, "sites": [["Li", "2a", 0, 0, 0], ["Pb", "4d", 0, 0.5, 0.25], ["Os", "2b", 0, 0, 0.5], ["O", "4e", 0, 0, 0.2686], ["O", "8h", 0.2081, 0.3213, 0]], "relaxed_in": "r²SCAN", "starting_structure": "a calculated one, made by putting other elements into a structure from the Materials Project or the Crystallography Open Database and relaxing it with the learned potential PET-OMat"}, "ground_state": {"method": "r²SCAN", "program": "dft", "energy_above_hull_meV_per_atom": 0, "magnetic_order": "antiferromagnetic"}, "notes_on_the_results": {"notes": ["At Os the calculation gives a contact hyperfine field of size 29.0 T.", "By Löwdin's projections in the DFT code, Os's d orbitals hold 5.55 electrons, and dxy + dx²−y² − (dxz + dyz)/2 − dz² is −0.19, with z along the axis of Vzz. These counts move charge from anions to cations, so they compare only between sites with like neighbours, and to about 0.03 electron. A positive imbalance makes Vzz more positive, but uneven p orbitals, which aren't counted, often outweigh it."]}, "run_times": {"this_property": ["r²SCAN single point with electric field gradients (20 atoms, 720 k-points, spin-polarised): 63 s on 16 vCPUs (Intel Xeon).", "r²SCAN single point with electric field gradients on a coarser k-mesh as a check (20 atoms, 392 k-points, spin-polarised): 52 s on 4 vCPUs (Intel Xeon).", "r²SCAN single point (20 atoms, 392 k-points, spin-polarised): 36 s on 16 vCPUs (Intel Xeon).", "Together these used 30 vCPU-minutes."]}}